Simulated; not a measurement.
{"material": "amorphous SiO₂/largely crystalline HfO₂ with an oxide layer of Nb, at 10.9×10¹⁴ cations/cm²", "family": "thinner and thicker dipole layers between amorphous silica and largely crystalline hafnia", "design": {"dopant": "Nb", "codopant": null, "share": 50, "cations": 12}, "added_cations_1e14_per_cm2": {"Nb": 10.88}, "method": "Learned potentials made this structure. NEP89 quenched the two films, and PET-MAD relaxed them, and then, with every mass set to 25 u, melted the middle of the stack at 5000 K, held it at 3200 K for 4.5 ps, cooled it to 1400 K in 9 ps and then to 100 K, and relaxed it. r²SCAN at 500 eV (PAW, Γ point, dipole correction) then relaxed it for up to 12 steps, towards 0.12 eV/Å. Atoms tagged 0 stayed where the potentials put them, and those tagged 2 moved as one body. The undoped stacks' and crystalline oxides' values were calculated beforehand in the DFT code, with the same PAW files. A threshold shift is the vacuum step of a blank, which is the same stack with a layer of HfO₂, less this stack's. The blank's layer has as many cations as this one. What HSE06 adds to the blank is taken from a blank with eight. No cell was tested for whether bonds still join the silica to the hafnia.", "check_against_measurements": "At this dose the method failed its check. With La, Al and Y, mean shifts from the blank were 0.37 V off, where predicting no shift gives 0.29, though the three came out in the measured order. From the stack with no layer, which wasn't the check's zero, they were 0.20 V off. The measured values were interpolated or scaled from other doses, and the other elements and quantities are unchecked at this one. No measured shift was compared for Nb.", "limits": "There is no silicon channel, gate metal or fixed charge, and the layer was put at the interface by hand. The potentials have no explicit long-range electrostatics. PET-MAD's energies favour large dipoles more than r²SCAN's do, so it probably exaggerates differences between layers. The slab's free faces can set its gap. The melt's height is fixed by an assumed volume for each oxide, which the added thickness mostly repeats.", "note": "This is one small glass. Its step scatters from glass to glass by 0.6 to 1.2 V, depending on the layer, so only the mean of many is a prediction. A state's shares are as the DFT code divides it among the atoms, and another division would give other shares.", "zero_of_the_shifts": "The blank only adds HfO₂ to HfO₂, which should shift nothing, yet its vacuum step lies 0.41 ± 0.05 V from that of the stack with no layer, for an unknown cause. So the zero of these shifts is unsure by about that much, and those from the blank were mostly more negative than the measured ones.", "threshold_shift_of_all_cells_V": {"mean": -0.447, "standard_error": 0.063, "cells": 127, "mean_from_the_stack_with_no_layer": -0.03}, "r2SCAN": {"vacuum_step_hafnia_less_silica_eV": -0.964, "slab_gap_eV": 2.803, "highest_filled_state_shares": {"O": 0.95, "Si": 0.0, "Hf": 0.04, "Nb": 0.0}, "lowest_empty_state_shares": {"O": 0.3, "Si": 0.0, "Hf": 0.02, "Nb": 0.68}, "threshold_shift_V": -0.389, "largest_force_left_eV_per_angstrom": 0.114, "dopants": {"Nb": {"effective_coordination_number": 4.62, "oxygen_bond_angstrom": 1.926, "share_of_its_oxygens_on_Si": 0.23, "share_of_its_oxygens_on_Hf": 0.51}}, "Si_O_Si_bridges": 42, "oxygens_on_one_Si": 12, "O_O_bonds": 0}, "structure_from_the_learned_potentials": {"cell_angstrom": [10.5, 10.5, 31.0], "elements": "O O O O Si Si O Si Si Si Si O O Si O O O O Si O O O Si O O O Si Si O Si Si Si Si O O O O Si O O O Si O Si O O O O Si O O O O O O Si Si O Si O O O O O Si O O O O Si O O Hf O O O O O O O O O O O O O O Hf O Hf O Hf O O Hf O O O O O Hf Hf O Hf O O O O O Hf O Hf Hf Hf O Hf O Hf O Hf O O O O O O Hf Hf Hf O Hf O O O Hf Hf Hf O O O O Hf Hf O O O Nb Nb O O O O O O O Nb O O O O O O Nb Nb O O Nb O O O O Nb O O O O Nb O O O Nb Nb Nb O O Nb", "tags": "111001101011111101001001001001000101011101111011100000110100111010100101112111121122211222112212121121212222222112221212121211122212112121121112111111111111111111111111111111111111111111", "positions_angstrom": [[1.88, 3.955, 10.785], [1.789, 3.008, 13.123], [3.967, 2.328, 11.73], [1.158, 9.436, 7.123], [10.282, 9.322, 7.929], [5.857, 7.502, 12.334], [2.13, 9.15, 10.879], [3.871, 9.848, 6.437], [2.843, 3.489, 11.979], [7.702, 5.45, 6.389], [3.542, 0.383, 9.274], [3.571, 7.124, 10.16], [7.296, 6.638, 15.993], [8.729, 6.451, 15.304], [5.719, 6.615, 13.738], [9.613, 3.488, 12.3], [6.388, 6.367, 6.189], [9.984, 8.214, 11.993], [8.786, 3.986, 8.782], [4.925, 8.612, 6.267], [10.298, 4.388, 9.128], [4.45, 1.598, 8.758], [5.206, 7.167, 6.95], [8.481, 10.132, 13.306], [5.641, 7.363, 8.515], [8.546, 9.056, 5.349], [3.1, 8.001, 11.441], [4.771, 2.083, 7.245], [7.656, 3.997, 5.654], [1.172, 4.957, 9.727], [1.164, 9.407, 5.511], [3.706, 4.853, 7.845], [9.131, 0.048, 5.752], [4.771, 4.983, 9.093], [3.899, 6.18, 6.91], [8.039, 3.514, 10.123], [9.299, 10.493, 7.382], [8.159, 3.216, 11.711], [4.62, 0.797, 15.803], [2.124, 1.73, 15.539], [9.624, 7.906, 7.468], [8.685, 8.567, 12.95], [0.769, 6.402, 10.381], [7.28, 0.771, 13.314], [4.285, 10.499, 10.686], [0.422, 7.996, 5.103], [2.011, 0.841, 9.625], [4.484, 8.364, 12.242], [4.995, 6.47, 9.718], [3.931, 3.467, 7.013], [6.352, 2.299, 7.113], [4.395, 0.877, 6.202], [0.125, 0.099, 5.046], [2.744, 9.601, 5.252], [6.497, 9.05, 14.978], [1.081, 10.311, 10.49], [9.46, 7.758, 5.833], [7.279, 8.207, 12.206], [7.792, 2.586, 6.459], [8.871, 6.288, 5.613], [5.857, 6.423, 11.095], [5.743, 0.43, 12.843], [0.086, 5.778, 12.814], [8.246, 1.367, 5.47], [4.34, 0.779, 12.13], [8.867, 2.793, 7.671], [0.574, 0.579, 11.845], [2.251, 5.004, 8.544], [7.91, 5.144, 7.994], [0.572, 6.983, 11.895], [3.472, 9.816, 8.025], [10.477, 9.624, 9.513], [4.626, 3.913, 21.724], [1.249, 10.078, 14.544], [1.414, 9.446, 25.952], [2.576, 10.163, 17.165], [7.942, 1.301, 17.53], [5.378, 4.631, 19.685], [8.221, 5.933, 22.332], [6.657, 5.948, 25.954], [5.572, 10.142, 21.276], [2.824, 6.174, 22.241], [1.729, 7.696, 24.135], [9.472, 9.451, 25.902], [9.468, 5.955, 25.909], [0.156, 5.967, 21.762], [1.582, 1.918, 18.531], [5.509, 0.698, 25.523], [4.259, 4.206, 23.942], [8.101, 5.952, 24.433], [8.317, 9.712, 22.304], [1.683, 5.779, 20.4], [4.259, 0.698, 23.937], [6.985, 4.2, 24.139], [4.132, 7.562, 21.78], [6.984, 0.7, 24.138], [0.379, 9.366, 18.886], [4.215, 5.958, 25.9], [3.762, 3.047, 17.35], [10.226, 0.686, 17.039], [5.513, 4.2, 25.526], [3.872, 0.671, 21.714], [6.983, 7.7, 24.141], [10.421, 0.46, 22.008], [1.732, 0.698, 24.135], [9.511, 0.7, 23.948], [9.471, 2.45, 25.903], [6.658, 9.45, 25.954], [1.73, 4.202, 24.129], [2.847, 9.448, 24.419], [4.216, 9.451, 25.892], [7.281, 0.815, 21.459], [1.195, 5.693, 17.043], [0.266, 0.698, 25.53], [9.51, 4.202, 23.95], [5.509, 7.699, 25.527], [3.747, 9.82, 19.36], [0.267, 4.199, 25.53], [3.781, 4.743, 12.418], [0.264, 7.697, 25.533], [2.937, 4.244, 20.651], [1.413, 5.945, 25.953], [0.408, 9.052, 21.898], [1.414, 2.452, 25.946], [2.68, 7.582, 20.058], [3.107, 2.501, 22.371], [8.957, 7.094, 18.347], [2.85, 5.95, 24.421], [8.099, 9.45, 24.431], [4.216, 2.451, 25.891], [1.759, 2.587, 20.557], [6.658, 2.45, 25.95], [8.333, 2.36, 22.336], [6.243, 3.419, 17.104], [8.101, 2.45, 24.429], [9.557, 7.678, 21.913], [2.848, 2.451, 24.417], [0.327, 6.419, 18.874], [5.611, 7.722, 20.236], [9.512, 7.697, 23.948], [3.263, 9.318, 22.339], [6.982, 5.933, 20.522], [3.602, 1.226, 18.124], [4.258, 7.698, 23.939], [8.21, 4.222, 20.522], [4.777, 5.923, 16.658], [5.657, 9.408, 19.275], [5.463, 4.687, 13.309], [9.841, 6.618, 16.484], [7.749, 1.712, 12.078], [7.444, 5.967, 18.564], [5.627, 8.518, 17.609], [3.891, 8.542, 15.216], [5.685, 2.187, 21.76], [2.71, 5.246, 18.317], [9.08, 0.043, 18.47], [0.375, 4.084, 20.212], [8.916, 4.936, 14.72], [3.172, 0.443, 13.259], [6.996, 4.159, 12.392], [2.074, 7.284, 12.462], [1.765, 0.646, 21.152], [4.599, 4.624, 17.908], [0.792, 2.163, 16.799], [8.496, 8.957, 17.752], [7.201, 1.483, 14.772], [6.415, 1.727, 16.541], [10.34, 2.262, 14.608], [9.394, 0.807, 20.281], [5.542, 0.738, 18.099], [5.443, 5.797, 21.947], [3.207, 10.224, 15.264], [3.741, 1.865, 19.996], [1.249, 4.976, 15.105], [8.933, 7.61, 14.216], [8.45, 7.547, 20.275], [1.056, 1.154, 13.634], [2.025, 7.609, 17.175], [5.256, 3.596, 14.606], [0.327, 2.557, 22.083], [9.564, 4.119, 21.73], [2.066, 8.747, 18.579], [5.719, 7.767, 15.844], [7.32, 10.325, 19.603], [0.205, 3.861, 17.183], [10.494, 4.259, 13.903]]}, "structure_after_r2SCAN": {"cell_angstrom": [10.5, 10.5, 31.0], "elements": "O O O O Si Si O Si Si Si Si O O Si O O O O Si O O O Si O O O Si Si O Si Si Si Si O O O O Si O O O Si O Si O O O O Si O O O O O O Si Si O Si O O O O O Si O O O O Si O O Hf O O O O O O O O O O O O O O Hf O Hf O Hf O O Hf O O O O O Hf Hf O Hf O O O O O Hf O Hf Hf Hf O Hf O Hf O Hf O O O O O O Hf Hf Hf O Hf O O O Hf Hf Hf O O O O Hf Hf O O O Nb Nb O O O O O O O Nb O O O O O O Nb Nb O O Nb O O O O Nb O O O O Nb O O O Nb Nb Nb O O Nb", "tags": "111001101011111101001001001001000101011101111011100000110100111010100101112111121122211222112212121121212222222112221212121211122212112121121112111111111111111111111111111111111111111111", "positions_angstrom": [[1.909, 3.706, 10.694], [1.761, 2.728, 13.051], [4.04, 2.194, 11.803], [1.158, 9.436, 7.123], [10.282, 9.322, 7.929], [5.89, 7.281, 12.327], [2.193, 9.022, 10.796], [3.871, 9.848, 6.437], [2.82, 3.286, 11.951], [7.702, 5.45, 6.389], [3.572, 0.358, 9.276], [3.604, 6.995, 10.155], [7.363, 6.255, 16.06], [8.738, 6.132, 15.227], [5.741, 6.349, 13.7], [9.596, 3.36, 12.198], [6.388, 6.367, 6.189], [10.028, 7.962, 12.053], [8.786, 3.986, 8.782], [4.925, 8.612, 6.267], [10.297, 4.354, 9.137], [4.45, 1.598, 8.758], [5.206, 7.167, 6.95], [8.497, 9.896, 13.292], [5.641, 7.363, 8.515], [8.546, 9.056, 5.349], [3.152, 7.896, 11.42], [4.771, 2.083, 7.245], [7.656, 3.997, 5.654], [1.206, 4.821, 9.742], [1.164, 9.407, 5.511], [3.706, 4.853, 7.845], [9.131, 0.048, 5.752], [4.818, 4.933, 9.04], [3.899, 6.18, 6.91], [8.016, 3.426, 10.08], [9.299, 10.493, 7.382], [8.132, 3.039, 11.65], [4.591, 0.331, 15.646], [2.039, 1.273, 15.526], [9.624, 7.906, 7.468], [8.714, 8.329, 12.967], [0.855, 6.221, 10.489], [7.327, 0.562, 13.258], [4.338, 10.409, 10.65], [0.422, 7.996, 5.103], [2.042, 0.782, 9.668], [4.563, 8.209, 12.206], [5.039, 6.401, 9.69], [3.931, 3.467, 7.013], [6.352, 2.299, 7.113], [4.395, 0.877, 6.202], [0.125, 0.099, 5.046], [2.744, 9.601, 5.252], [6.514, 8.671, 15.159], [1.131, 10.186, 10.466], [9.46, 7.758, 5.833], [7.319, 7.964, 12.223], [7.792, 2.586, 6.459], [8.871, 6.288, 5.613], [5.897, 6.25, 11.056], [5.795, 0.225, 12.785], [0.324, 5.55, 12.944], [8.246, 1.367, 5.47], [4.375, 0.608, 12.134], [8.867, 2.793, 7.671], [0.58, 0.367, 11.835], [2.251, 5.004, 8.544], [7.91, 5.144, 7.994], [0.669, 6.786, 11.999], [3.472, 9.816, 8.025], [10.486, 9.559, 9.513], [4.324, 3.242, 21.601], [1.261, 9.669, 14.388], [1.097, 8.805, 25.866], [2.561, 9.64, 17.073], [7.796, 0.635, 17.495], [5.133, 3.931, 19.678], [7.875, 5.337, 22.249], [6.34, 5.307, 25.868], [5.332, 9.534, 21.217], [2.477, 5.597, 22.178], [1.412, 7.055, 24.049], [9.155, 8.81, 25.816], [9.151, 5.314, 25.823], [-0.188, 5.359, 21.718], [1.43, 1.442, 18.422], [5.192, 0.057, 25.437], [3.942, 3.564, 23.856], [7.784, 5.311, 24.347], [8.006, 9.014, 22.214], [1.344, 5.214, 20.402], [3.942, 0.058, 23.851], [6.668, 3.559, 24.053], [3.839, 6.926, 21.71], [6.666, 0.059, 24.052], [0.292, 8.931, 18.804], [3.898, 5.317, 25.814], [3.763, 2.533, 17.274], [10.078, 0.178, 16.98], [5.196, 3.559, 25.44], [3.598, 0.042, 21.639], [6.666, 7.059, 24.055], [10.219, -0.185, 21.949], [1.415, 0.057, 24.049], [9.194, 0.059, 23.862], [9.154, 1.809, 25.818], [6.341, 8.809, 25.869], [1.412, 3.561, 24.043], [2.53, 8.807, 24.333], [3.899, 8.81, 25.806], [7.027, 0.192, 21.422], [1.106, 5.189, 17.066], [-0.051, 0.057, 25.444], [9.193, 3.561, 23.864], [5.192, 7.058, 25.441], [3.531, 9.307, 19.365], [-0.05, 3.558, 25.444], [3.665, 4.597, 12.405], [-0.053, 7.056, 25.447], [2.608, 3.681, 20.582], [1.096, 5.304, 25.867], [0.105, 8.387, 21.786], [1.097, 1.811, 25.86], [2.428, 6.987, 19.984], [2.803, 1.874, 22.284], [8.588, 6.314, 18.158], [2.532, 5.309, 24.335], [7.782, 8.809, 24.345], [3.899, 1.81, 25.805], [1.48, 2.005, 20.482], [6.34, 1.808, 25.864], [8.05, 1.745, 22.247], [6.218, 2.855, 17.055], [7.784, 1.808, 24.343], [9.173, 7.087, 21.814], [2.531, 1.81, 24.331], [0.06, 5.788, 18.796], [5.353, 7.13, 20.203], [9.194, 7.056, 23.863], [2.993, 8.694, 22.258], [6.647, 5.296, 20.462], [3.449, 0.779, 18.094], [3.941, 7.057, 23.853], [7.931, 3.606, 20.439], [4.784, 5.418, 16.514], [5.454, 8.852, 19.26], [5.375, 4.423, 13.242], [9.828, 6.174, 16.415], [7.828, 1.506, 12.034], [6.969, 5.279, 18.456], [5.454, 7.924, 17.615], [3.89, 8.084, 15.122], [5.417, 1.531, 21.734], [2.701, 4.706, 18.181], [8.96, -0.595, 18.423], [0.085, 3.487, 20.148], [8.882, 4.659, 14.546], [3.189, 0.178, 13.193], [6.929, 3.899, 12.349], [2.151, 7.235, 12.497], [1.521, 0.034, 21.052], [4.598, 4.129, 17.798], [0.583, 1.692, 16.702], [8.408, 8.293, 17.774], [7.194, 1.187, 14.746], [6.323, 1.17, 16.496], [10.306, 1.912, 14.524], [9.208, 0.175, 20.232], [5.351, 0.149, 18.04], [5.1, 5.154, 21.871], [3.158, 9.753, 15.211], [3.529, 1.359, 19.972], [1.228, 4.442, 15.162], [8.912, 7.373, 14.239], [8.189, 6.804, 20.094], [1.108, 0.836, 13.621], [1.922, 7.099, 17.142], [5.15, 3.326, 14.518], [0.044, 1.937, 22.008], [9.27, 3.49, 21.656], [1.952, 8.239, 18.544], [5.659, 7.317, 15.823], [7.137, 9.688, 19.564], [-0.005, 3.359, 17.154], [10.504, 3.936, 13.852]]}, "run_times": ["melt and quench of 2 cells with the learned potential PET-MAD, 64 runs (186 atoms): 3,165 to 6,610 s each on 4 vCPUs (AMD EPYC, Intel Xeon).", "r²SCAN relaxation, 128 runs (186 atoms): 113 to 1,153 s each on 16 vCPUs (AMD EPYC, Intel Xeon).", "HSE06 single point, 4 runs (186 atoms): 591 to 1,228 s each on 16 vCPUs (AMD EPYC, Intel Xeon)."]}